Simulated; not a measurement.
{"formula": "Sc3NiPt2", "space_group": "P4/mmm", "property": "optical response and colour of a metal", "method": {"name": "r²SCAN", "program": "dft", "known_error": "In our tests on 21 metals, its reflectance near 633 nm missed the measured one by 4 percentage points in the median, but by 19 to 28 in copper, TiN and AuAl₂, and in an earlier test by 38 in VN."}, "notes": ["The spectrum is that of independent particles, without local fields or spin–orbit coupling. The free electrons' damping isn't calculated, but taken as 0.1 eV. The transitions between bands are smeared by 0.1 eV, and their lifetimes, which would smooth peaks and dips, are left out.", "A reflectance is a flat surface's at normal incidence, and the colour is that of its mirror reflection in daylight. They and ε are means over polarisations. The film is free-standing and has that mean ε, and the sunlight is AM1.5G. The sphere is far smaller than the wavelength, and a value for a range is a mean over photon energy. The dip is the lowest clear local minimum from 390 to 750 nm, and its place is only rough.", "The lowest plasmon is taken as the first energy at which ε₁ rises through zero with an ε₂ under 2, or under 5 if that zero is sharp. The strongest peak of energy loss can lie far higher. Over 8 eV ε₁ often grazes zero, so the plasmon can be many eV wide, and another zero could have counted. Its energy hasn't been tested against measurement."], "caution": "The crystal's structure or ground state is in some doubt; see the notes after the results.", "structure": {"cell": {"a": 3.254, "c": 9.65}, "sites": [["Sc", "1a", 0, 0, 0], ["Sc", "2g", 0, 0, 0.3414], ["Ni", "1d", 0.5, 0.5, 0.5], ["Pt", "2h", 0.5, 0.5, 0.1703]], "relaxed_in": "r²SCAN", "starting_structure": "a calculated one from the Alexandria database"}, "values": {"unscreened_plasma_energy_of_free_electrons_eV": 6.73, "least_unscreened_plasma_energy_over_polarisations_eV": 6.52, "polarisation_of_plasmon_and_onset": "none, as they are those of the mean ε", "lowest_plasmon_eV": 12.35, "interband_onset_eV": null, "reflectance_percent": {"450 nm": 27, "550 nm": 44, "633 nm": 57, "650 nm": 59}, "permittivity_at_633_nm": {"ε1": -5.2, "ε2": 7.3}, "dip_in_reflectance": {"wavelength_nm": 410, "reflectance_percent": 26}, "interband_ε2": {"0.5 eV": 20, "0.75 eV": 10, "1 eV": 14, "1.25 eV": 8.0, "1.5 eV": 7.1, "2 eV": 6.6, "3 eV": 5.6, "5 eV": 15}, "plasmonic_quality_−ε1/ε2_at_633_nm": 0.71, "colour_CIELAB": {"L*": 72, "a*": 6, "b*": 21, "C*": 22}, "sunlight_absorbed_by_an_opaque_piece_percent": 37, "daylight_through_a_10_nm_film_percent": 53, "width_of_hyperbolic_range_eV": 0.0, "absorption_of_a_small_sphere_in_water_um2_per_um3": {"400 to 700 nm": 28, "700 to 1350 nm": 6.4}, "mean_interband_ε2_from_800_to_2500_nm": 11}, "ground_state": {"method": "r²SCAN", "program": "dft", "energy_above_hull_meV_per_atom": 16, "magnetic_order": "none"}, "notes_on_the_results": {"notes": ["The free electrons' plasma energy is 6.73 eV (6.8 across c and 6.5 along c). The mean ε₁ first rises through zero at 2.46 eV, but with an ε₂ of 5.5 that is too damped to count as a plasmon. The lowest zero that is sharp, or has little loss, is the plasmon at 12.35 eV.", "Up to 8 eV, the mean ε₂ of the transitions between bands has a local peak of 15 at 5.1 eV. It is already over 1 at 0.3 eV, the lowest energy that is looked at, so no onset is given. A clear window, in which it stays under 1 just above the plasmon, is looked for only where the plasmon lies under 5 eV.", "At 633 nm, depending on the polarisation, it reflects 59% across c and 52% along c, a contrast of 6 points by the unrounded values.", "Between 0.5 and 5 eV, a small sphere of it in water absorbs with its most prominent peak at 2.34 eV, where its cross-section for each volume is 37 μm² per μm³ and ε is −2.1 + 5.7i for the polarisation that absorbs most. The sphere's plasmon needs ε₁ near −3.5 and a small ε₂.", "From 5.01 eV to 5.25 eV, ε₁ is negative for one polarisation and positive for another, and that is the widest of several such stretches. But to count as hyperbolic it has to be larger in size than ε₂ in both, and no such range is 0.05 eV wide. Within that stretch it comes nearest at 5.15 eV, where ε is −2.1 + 14i across c and 2.6 + 17i along c.", "The remaining notes are on the crystal's structure and ground state.", "Another structure of this formula, one from Alexandria in space group P-3m1, lies 12 meV per atom below the crystal."]}, "run_times": {"this_property": ["r²SCAN single point with independent-particle optics (6 atoms, 588 k-points, 147-point k-mesh for the optics, 109 bands, k·p interpolation between the k-points): 42 s on 4 vCPUs (Intel Xeon)."]}}